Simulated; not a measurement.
{"title": "A matched pair for the selective deposition of HfO₂: Hf(NMe₂)₄, with aniline as the inhibitor, on oxidised Co and on HfO₂", "precursor": "Hf(NMe₂)₄ [tetrakis(dimethylamido)hafnium]", "inhibitor": "aniline", "co-reactant": "H₂O [water]", "series": ["Selective deposition: Hf(NMe₂)₄ [tetrakis(dimethylamido)hafnium], after aniline, on two surfaces. The first is each member in turn, and the second is amorphous HfO₂ with 6.7 OH per nm²", "Selective deposition: Hf(NMe₂)₄ [tetrakis(dimethylamido)hafnium], after each inhibitor, on two surfaces. The first is wurtzite CoO(0001) with 5.7 bridging OH per nm² (a model of cobalt's native oxide), and the second is amorphous HfO₂ with 6.7 OH per nm²"], "method": "Plane-wave PAW DFT, on periodic slabs. Learned potentials quenched any glass and proposed the poses and paths, and r²SCAN+rVV10 refined the lowest, so it gives the structures, bond lengths and charges. The other functionals' energies are single points on those structures, with hybrids only where the slab has a gap. A lower pose or path may exist, and only a few sorts of first reaction were searched. On a layer those were up to three sorts at what is left of the surface, and one attack on the inhibitor.", "known_errors": "Such calculations failed our test of whether they predict a measured selectivity. A kinetic rule, which we fixed beforehand, turned their energies into a call of growth on one surface, on the other, or with no selectivity. It was right for 22 of 50 published cases (44%), where always saying “no selectivity” is right for 25. Of the 25 selective cases it got 6 and had 3 backwards, and it called 9 of the other 25 selective. Where all the functionals agreed it was right for 19 of 38. On 24 further cases it got 11, as does that same guess. This tests the slabs, the energies and that rule together, and says nothing of any one energy's accuracy. The simpler comparisons of rates that are given here weren't tested themselves, and neither they nor the methods' agreement should be read as a forecast of whether or where a film grows. Each surface is one small, ideal patch, which is taken to stay as it is. A rate is that of the most reactive site that was found, however scarce, so a face with few such sites can seem as reactive as one with many. Steps, grain boundaries, dirt, later reactions, the precursor's decomposition in the gas and the growth of nuclei are left out, so a ratio of first steps' rates isn't a film's selectivity. This method's transition states missed our check against measurements: r²SCAN+rVV10 put 18 of 19, mostly of small molecules on silicon and metals, lower against the gas than experiments do, and was off by 0.38 eV on average (76% of their mean size, or 3.7 decades in a rate at 250 °C), and rev-vdW-DF2 by 0.30 eV (59%). A second check judged r²SCAN+rVV10's mean errors by pass marks that we fixed beforehand. Its measurements are mostly of small molecules, and its desorptions mostly of weakly bound ones, near 200 K. The 55 free-energy barriers to desorption from metals were 22% off, mostly too high, which passes, but is no better than guessing one value for all (rev-vdW-DF2 was 30% off, mostly too low, and misses). Without Au and Ag r²SCAN+rVV10's error is 32%, which would miss. The 31 on bare oxides and graphite were 18% off, which passes (rev-vdW-DF2 was 29% off, and misses). The 20 prefactors of desorption were 1.5 decades off, mostly too high, which only just passes, but is no better than guessing one value for all. The 16 free-energy barriers to a first reaction on metals were 26% off, mostly too low, which misses (rev-vdW-DF2 was 26% off, mostly too low, and misses). The 14 free-energy barriers to a layer's decomposition on metals were 51% off, mostly too high, which misses, and is no better than guessing one value for all (rev-vdW-DF2 was 50% off, and misses). The worst was four times too high, in a perfect layer that left its fragments no free site, and 3 more layers gave no value. The 10 chances that a precursor reacts at a collision were 4.2 decades off, too high in 8, which misses, and is no better than guessing one value for all (rev-vdW-DF2 was 4.0 decades off, too high in 8, and misses). About half of those references are our estimates from the dose that saturates a face, whereas the calculation is for its best site. The 12 chances that H₂ or CH₄ reacts at a collision with a metal were 1.6 decades off, too high in 12, which passes (rev-vdW-DF2 was 1.0 decades off, too high in 10, and passes). The 43 full layers' densities were 27% off, which misses. On metals the outcome was right for 42 of 43 molecules that react on heating, and 18 of 27 that leave whole, which misses. Another 5 of its slowest cases hadn't ended. No rate was checked for a precursor of Mo, Ru or Hf, on a native oxide, or for any precursor on a layer. On the cobalt oxide, rev-vdW-DF2 and optB88-vdW nearly close the slab's gap (to 0.1 and 0.2 eV, against 0.9 in r²SCAN+rVV10 and 2.6 in HSE06-D3(BJ)), so their values there deserve less trust. For two layers' loss by heat they put the products 0.4 to 1.1 eV (18 to 36%) below r²SCAN+rVV10's, where HSE06-D3(BJ) put them 0.3 eV above.", "definitions": "Energies are electronic ones, in eV, with no zero-point term. A binding energy, a top and a reaction energy count from the surface and the molecule apart, and are negative where they lie lower. A reaction's top is its highest saddle, or what stands in for one, and its products may lie higher still. Its barrier is that top above the whole molecule's bound state, as it's given. No barrier was searched between that state and the gas or a path's start, so the desorption barrier is taken as the binding's size. A reaction's values are those of the site where its path was followed, and its product may lie lower at another. A table of the fastest reaction's rates takes each method's own fastest at each temperature. But on a layer each reaction's way in from the gas was followed too, and gives the top where it's the harder step. A layer's loss counts from the intact layer, with any co-reactant apart. It's that of one of the better-held molecules, so a weaker one may go sooner, and the last ones later. A method that has no value for it is given r²SCAN+rVV10's in the fates. Those and the uptakes are a freshly dosed layer's, before any co-reactant. A star marks what is bound to the surface, and ·H a molecule or ligand that has taken up a hydrogen.", "rates": {"about": "Rates are by transition-state theory, from each named method's energies on r²SCAN+rVV10's structures, with a value for each temperature. The spread is the range of the methods' logarithms. rev-vdW-DF2 and optB88-vdW are close kin, so their agreement shows little. Gases are ideal, with their translation, rigid rotation, symmetry number and spin. Calculated vibrations are r²SCAN+rVV10's harmonic ones, of the whole molecule and of the surface's light atoms that it engages. A small imaginary one counts as real, and any under 50 cm⁻¹ is raised to that. Estimated vibrations come from a rule of ours, which turns a gas's rigid motions into soft vibrations and is fitted to calculated ones, so their prefactors are only typical ones. On 919 calculated states, most of them outside that fit, it misses the free energy's thermal part by 12% on average (about 13-fold in a rate at 280 °C), and by far more with bulky ligands, so it's shifted to match a like calculated state where there is one. For a bulky precursor that is bonded or reacting on an insulator's layer, that shift instead comes from fits of ours to how tightly its structure is held, made on about 4,000 calculated states. With each face left out in turn, they miss those states' thermal part by 5% on average (about threefold in a rate at 250 °C). They're less sure in the most crowded states, and at a top that is no saddle. Every site is taken to cover 0.2 nm², to match the calculated one, to ignore its neighbours and to trap each molecule that strikes it while it's empty. Desorption follows from that by detailed balance. “At once” marks a constant over kT/h, about 10¹³ s⁻¹, where this theory fails and no spread is given. A reaction's rate is how fast an unreacted site is converted for good, if that were its only reaction. A product can fall back until its by-product leaves, or until a further step uses it up, which is assumed to take a second. Only the time that a site spends unreacted is counted, so a rate can exceed that step's. A layer's group that leaves as a molecule counts as lost only once it's in the gas. The rate includes the wait for a molecule, so it can't exceed the collisions, and methods that all reach that limit may still differ on the barrier. Tunnelling, other conformers and a weakly bound molecule's free gliding are left out, so the spread isn't the whole error. These are single steps on an ideal face, and not rates of growth.", "celsius": [150, 250, 350], "pressures_Pa": {"inhibitor": 100, "co-reactant": 100}}, "surfaces": {"oxidised Co": {"is": "wurtzite CoO(0001) with 5.7 bridging OH per nm² (a model of cobalt's native oxide)", "note": "A real native oxide is disordered, has the metal beneath it, and is closer to Co(OH)₂ and rock-salt CoO, whose Co has six bonds. Wurtzite stands in for those because a rock-salt slab had several orbital states within about 0.1 eV, between which repeated runs differed. No Hubbard U is applied to Co.", "slab's_band_edges_from_the_vacuum_eV": {"r²SCAN+rVV10": {"highest_filled": -4.19, "lowest_empty": -3.25}, "HSE06-D3(BJ)": {"highest_filled": -5.26, "lowest_empty": -2.65}}}, "HfO₂": {"is": "amorphous HfO₂ with 6.7 OH per nm²", "note": "This is one patch of 1.2 nm² of one glass, whose sites differ from each other and from other patches'.", "slab's_band_edges_from_the_vacuum_eV": {"r²SCAN+rVV10": {"highest_filled": -5.69, "lowest_empty": -1.4}, "HSE06-D3(BJ)": {"highest_filled": -6.39, "lowest_empty": -1.07}}}}, "precursor_on_the_clean_surfaces": {"HfO₂": {"cell": "1.19 nm², 105 atoms before the gas, 1×1 k-points and 540 eV", "doubts": ["Some of these results are doubtful; see the notes after them."], "whole_molecule": {"held_by": "1 bond between its Hf and the face's O, 1 bond between its N and the face's Hf and 1 hydrogen bond between its N and the face's H", "shortest_distances_Å": {"its Hf to the face's O": 2.13, "its N to the face's Hf": 2.33, "its N to the face's H": 1.88}, "its_most_stretched_bond": "Hf–N, by 11%", "bader_charge_of_the_bound_molecule_e": 0.07, "binding_energy_eV": {"r²SCAN+rVV10": -2.19, "rev-vdW-DF2": -1.83, "optB88-vdW": -2.14, "HSE06-D3(BJ)": -2.18, "ωB97M-V": -2.24, "spread": "0.41 eV (19%)"}, "vibrations": "calculated", "desorption": {"log10_rate_constant_per_second": {"r²SCAN+rVV10": [-2.5, 2.2, 5.5], "rev-vdW-DF2": [5.7, 8.3], "optB88-vdW": [-1.9, 2.7, 5.9], "HSE06-D3(BJ)": [-2.4, 2.3, 5.5], "ωB97M-V": [-3.2, 5.0]}}}, "fastest_reaction_by_r²SCAN+rVV10_at_250_C": {"equation": "O–H* + Hf(NMe₂)₄ → O–Hf(NMe₂)₃* + HNMe₂", "doubts": ["Some of these results are doubtful; see the notes after them."], "sort": "exchange of its NMe₂ with the face's O–H", "lengths_at_its_top_Å": {"O–H, parting": 1.1, "Hf–O, forming": 2.56}, "desorption_barrier_of_the_by_product_eV": {"r²SCAN+rVV10": 1.08, "rev-vdW-DF2": 0.94, "optB88-vdW": 1.08, "HSE06-D3(BJ)": 0.92, "ωB97M-V": 1.17, "spread": "0.25 eV (23%)"}, "vibrations": "calculated and estimated", "notes_on_the_results": {"doubts": ["Another proposed path, which might be lower, came to nothing in DFT."]}}, "other_reactions": [{"equation": "Hf(NMe₂)₄ → HfC₈H₂₄N₄(H)*, with what it took from the face in brackets", "no_result": "DFT followed it, but its top, its product or its rate was unsound, so its values are left out. As calculated it wasn't clearly faster than those that are given, though it might be."}, {"equation": "Hf(NMe₂)₄ → Hf(NMe₂)₃* + NMe₂*", "no_result": "DFT followed it, but its top, its product or its rate was unsound, so its values are left out. As calculated it wasn't clearly faster than those that are given, though it might be."}], "notes_on_the_results": {"doubts": ["The face has rearranged under the bound molecule, in that 1 of its Hf–O bonds parted. The binding includes that, and no barrier to it was searched for."]}}, "oxidised Co": "It isn't given here."}, "inhibitor_on_the_clean_surfaces": {"oxidised Co": {"cell": "1.40 nm², 120 atoms before the gas, 1×1 k-points and 540 eV", "doubts": ["Some of these results are doubtful; see the notes after them."], "whole_molecule": {"held_by": "1 bond between its N and the face's Co and 2 hydrogen bonds between its H and the face's O", "shortest_distances_Å": {"its N to the face's Co": 2.07, "its H to the face's O": 1.69}, "its_most_stretched_bond": "N–H, by 4%", "bader_charge_of_the_bound_molecule_e": 0.07, "binding_energy_eV": {"r²SCAN+rVV10": -1.47, "rev-vdW-DF2": -1.43, "optB88-vdW": -1.58, "HSE06-D3(BJ)": -1.49, "spread": "0.15 eV (10%)"}, "vibrations": "calculated", "desorption": {"log10_prefactor_per_second_at_250_C": 18.0, "log10_rate_constant_per_second": {"r²SCAN+rVV10": [4.8, 6.9], "rev-vdW-DF2": [2.1, 5.2, 7.2], "optB88-vdW": [0.3, 3.7, 6.0], "HSE06-D3(BJ)": [1.4, 4.6, 6.7]}}}, "fastest_reaction_by_r²SCAN+rVV10_at_250_C": {"equation": "OH* + aniline → NHPh* + H₂O", "sort": "condensation of its N–H with the face's O–H group", "lengths_at_its_top_Å": {"N–H, parting": 1.44, "H–O, forming": 1.11, "Co–N, forming": 2.0}, "desorption_barrier_of_the_by_product_eV": {"r²SCAN+rVV10": 0.88, "rev-vdW-DF2": 0.74, "optB88-vdW": 0.77, "HSE06-D3(BJ)": 0.95, "spread": "0.21 eV (24%)"}, "vibrations": "calculated", "log10_prefactor_per_second_at_250_C": 12.7}, "other_reactions": [{"equation": "aniline → NHPh* + H*, by N–H scission", "r²SCAN+rVV10": {"reaction_energy_eV": -0.96}, "notes_on_the_results": {"doubts": ["At 250 °C its product mostly falls back.", "A path with a saddle 0.27 eV lower was passed over, for its poorer product or its other stages."]}}], "notes_on_the_results": {"doubts": ["The face has rearranged under the bound molecule, in that 1 of its Co–O bonds parted. The binding includes that, and no barrier to it was searched for."]}}, "HfO₂": {"cell": "1.19 nm², 105 atoms before the gas, 1×1 k-points and 540 eV", "whole_molecule": {"held_by": "1 bond between its N and the face's Hf and 1 hydrogen bond between its H and the face's O", "shortest_distances_Å": {"its N to the face's Hf": 2.45, "its H to the face's O": 1.93}, "bader_charge_of_the_bound_molecule_e": 0.05, "binding_energy_eV": {"r²SCAN+rVV10": -1.4, "rev-vdW-DF2": -1.18, "optB88-vdW": -1.42, "HSE06-D3(BJ)": -1.54}, "vibrations": "calculated", "desorption": {"log10_prefactor_per_second_at_250_C": 18.3, "log10_rate_constant_per_second": {"r²SCAN+rVV10": [3.1, 6.0, 8.0], "rev-vdW-DF2": [5.7, 8.1, 9.7], "optB88-vdW": [2.8, 5.8, 7.8], "HSE06-D3(BJ)": [1.4, 4.7, 6.9], "ωB97M-V": [1.9, 5.1, 7.2], "spread": [3.4, 2.8]}}}, "fastest_reaction_by_r²SCAN+rVV10_at_250_C": {"equation": "OH* + aniline → NHPh* + H₂O", "sort": "condensation of its N–H with the face's O–H group", "lengths_at_its_top_Å": {"N–H, parting": 1.44, "H–O, forming": 1.11, "Hf–N, forming": 2.28}, "desorption_barrier_of_the_by_product_eV": {"r²SCAN+rVV10": 0.63, "rev-vdW-DF2": 0.58, "optB88-vdW": 0.65, "HSE06-D3(BJ)": 0.58, "ωB97M-V": 0.6, "spread": "0.07 eV (11%)"}, "vibrations": "calculated", "log10_prefactor_per_second_at_250_C": 13.2}, "other_reactions": [{"equation": "aniline → aniline*, which only swaps a proton with the face", "doubts": ["Some of these results are doubtful; see the notes after them."], "r²SCAN+rVV10": {"reaction_energy_eV": -1.37}, "notes_on_the_results": {"doubts": ["At 250 °C its product mostly falls back.", "Its saddle is very loose, or another motion's.", "Bonds other than its own changed too, and the energies include that.", "Its product is the whole molecule again, so its energy is no scission's, and its rate is only that of the swap."]}}]}}, "inhibitor_layers": {"oxidised Co": {"form": "a layer of C₆H₆N from aniline, held by N–Co bonds, in place of some of the face's OH (aniline + OH* → C₆H₆N* + H₂O)", "doubts": ["Some of these results are doubtful; see the notes after them."], "molecules_in_the_cell": 5, "molecules_per_nm2": 3.6, "bonds_to_the_face": {"N–Co": {"for_each_molecule": 1.4, "mean_Å": 2.02}, "C–Co": {"for_each_molecule": 0.4, "mean_Å": 2.29}}, "share_of_the_face_hidden_from_above": 0.86, "widest_opening_from_above_Å": 2.7, "widest_opening_with_one_missing_Å": 2.8, "face's_protons_left_in_the_cell": {"O–H": 3}, "energy_of_adding_the_first_eV": {"r²SCAN+rVV10": -0.07, "rev-vdW-DF2": -0.12, "optB88-vdW": -0.2, "HSE06-D3(BJ)": -0.02, "spread": "0.18 eV"}, "loss_by_heat": {"equation": "C₆H₆N* + H* → aniline", "note": "In r²SCAN+rVV10 its top is crossed far faster than this, and the rate is set by the escape of what leaves.", "reaction_energy_with_the_by_product_adsorbed_eV": {"r²SCAN+rVV10": 0.59, "rev-vdW-DF2": 0.33, "optB88-vdW": 0.37, "HSE06-D3(BJ)": 0.74, "spread": "0.41 eV (69%)"}, "reaction_energy_with_the_by_product_in_the_gas_eV": {"r²SCAN+rVV10": 1.97, "rev-vdW-DF2": 1.27, "optB88-vdW": 1.61, "HSE06-D3(BJ)": 2.31, "spread": "1.04 eV (53%)"}, "vibrations": "calculated", "log10_rate_per_molecule_per_second": {"r²SCAN+rVV10": [-4.8, -0.4, 2.5], "rev-vdW-DF2": [3.5, 6.0, 7.3], "optB88-vdW": [-0.5, 3.0, 5.4], "HSE06-D3(BJ)": [-8.9, -3.7, -0.3], "spread": [12.4, 9.7, 7.6]}, "notes_on_the_results": {"doubts": ["A path with a saddle 0.17 eV lower was passed over, for its poorer product or its other stages."]}}, "loss_by_H₂O": {"equation": "C₆H₆N* + H₂O → aniline + OH*", "doubts": ["Some of these results are doubtful; see the notes after them."], "reaction_energy_with_the_by_product_in_the_gas_eV": {"r²SCAN+rVV10": 0.29, "rev-vdW-DF2": 0.37, "optB88-vdW": 0.5, "HSE06-D3(BJ)": 0.41, "spread": "0.21 eV (72%)"}, "the_same_with_the_product_settled_to_a_lower_form_which_the_rates_do_not_use_eV": {"r²SCAN+rVV10": -0.1, "rev-vdW-DF2": -0.02, "optB88-vdW": 0.13, "HSE06-D3(BJ)": -0.04, "spread": "0.23 eV (230%)"}, "vibrations": "calculated", "notes_on_the_results": {"doubts": ["This is of H₂O's binding. The face has rearranged under the bound molecule, in that 1 of its Co–O bonds parted. The binding includes that, and no barrier to it was searched for."]}}, "notes_on_the_results": {"doubts": ["The layer with a hole lies 0.4 eV above the best packing of as many molecules, and one of its face's atoms is 2.8 Å from its place on the clean face. So the hole may be more reactive than a site that was never filled."]}}, "HfO₂": {"form": "a layer of C₆H₆N from aniline, held by N–Hf bonds, in place of some of the face's OH (aniline + OH* → C₆H₆N* + H₂O)", "molecules_in_the_cell": 5, "molecules_per_nm2": 4.2, "height_Å": 4.2, "bonds_to_the_face": {"N–Hf": {"mean_Å": 2.26}}, "share_of_the_face_hidden_from_above": 0.95, "widest_opening_from_above_Å": 1.2, "widest_opening_with_one_missing_Å": 2.3, "face's_protons_left_in_the_cell": {"O–H": 3}, "energy_of_adding_the_first_eV": {"r²SCAN+rVV10": 0.23, "rev-vdW-DF2": 0.34, "optB88-vdW": 0.24, "HSE06-D3(BJ)": 0.04, "ωB97M-V": 0.19, "spread": "0.30 eV (130%)"}, "loss_by_heat": {"equation": "C₆H₆N* + H* → aniline", "doubts": ["Some of these results are doubtful; see the notes after them."], "reaction_energy_with_the_by_product_in_the_gas_eV": {"r²SCAN+rVV10": 1.11, "rev-vdW-DF2": 0.84, "optB88-vdW": 1.06, "HSE06-D3(BJ)": 1.26, "ωB97M-V": 1.13, "spread": "0.42 eV (38%)"}, "vibrations": "calculated and estimated", "log10_rate_per_molecule_per_second": {"r²SCAN+rVV10": [4.8, 6.9], "rev-vdW-DF2": [6.7, 8.0], "optB88-vdW": [0.9, 4.2, 6.4], "HSE06-D3(BJ)": [0.2, 3.6, 5.9], "ωB97M-V": [0.3, 3.7, 6.0]}, "notes_on_the_results": {"doubts": ["A stretch of its way has no located saddle, and a higher one may lie there.", "Its top has no imaginary vibration among the atoms that were moved, so it's very flat, or needs more of the face to move.", "The layer is crowded, in that its weakest molecule gains 0.5 eV less than a lone one in r²SCAN+rVV10. Any one molecule's loss can relieve that, so a fast loss may only thin the layer."]}}, "loss_by_H₂O": {"equation": "C₆H₆N* + H₂O → aniline + OH*", "doubts": ["Some of these results are doubtful; see the notes after them."], "reaction_energy_with_the_by_product_in_the_gas_eV": {"r²SCAN+rVV10": -0.2, "rev-vdW-DF2": -0.23, "optB88-vdW": -0.03, "HSE06-D3(BJ)": 0.04, "ωB97M-V": -0.04, "spread": "0.27 eV (135%)"}, "vibrations": "calculated", "notes_on_the_results": {"doubts": ["A stretch of its way has no located saddle, and a higher one may lie there.", "One of its bonds parts where no saddle was located, so its saddle is that of another stage.", "The layer is crowded, in that its weakest molecule gains 0.5 eV less than a lone one in r²SCAN+rVV10. Any one molecule's loss can relieve that, so a fast loss may only thin the layer."]}}, "notes_on_the_results": {"doubts": ["At 200 °C, with the inhibitor at 100 Pa and what it gives off at 0.1 Pa, this layer's free energy is about 1.2 eV a cell above that of the clean face, by r²SCAN+rVV10 and a lone molecule's thermal terms. So it would fill only with more of the inhibitor, or less of that gas."]}}}, "precursor_on_a_full_layer": {"oxidised Co": {"note": "These take the layer as given, though r²SCAN+rVV10 doesn't show it to stay at 350 °C.", "cell": "1.40 nm², with 175 atoms in the slab and its layer, 1×1 k-points and a cutoff of 540 eV", "whole_molecule": {"held_by": "no bond or hydrogen bond, going by distances", "shortest_distances_Å": {"its H to an inhibitor's H": 2.21}, "bader_charge_of_the_bound_molecule_e": 0.0, "binding_energy_eV": {"r²SCAN+rVV10": -0.81, "rev-vdW-DF2": -0.65, "optB88-vdW": -1.03, "HSE06-D3(BJ)": -0.87, "spread": "0.38 eV (47%)"}, "vibrations": "estimated", "desorption": {"log10_prefactor_per_second_at_250_C": 19.1, "log10_rate_constant_per_second": {"r²SCAN+rVV10": [10.7, 12.4, "at once"], "rev-vdW-DF2": [12.7, "at once", "at once"], "optB88-vdW": [8.2, 10.3, 11.7], "HSE06-D3(BJ)": [11.8, 12.9]}}}, "fastest_reaction_by_r²SCAN+rVV10_at_250_C": {"equation": "O–H* + Hf(NMe₂)₄ → O–Hf(NMe₂)₃* + HNMe₂", "doubts": ["Some of these results are doubtful; see the notes after them."], "sort": "exchange of its NMe₂ with the face's O–H", "lengths_at_its_top_Å": {"O–H, parting": 0.98, "H–N, forming": 2.23, "Hf–O, forming": 2.59}, "reaction_energy_with_the_by_product_in_the_gas_eV": {"r²SCAN+rVV10": -0.09, "rev-vdW-DF2": -0.33, "optB88-vdW": -0.56, "HSE06-D3(BJ)": -0.01, "spread": "0.55 eV"}, "desorption_barrier_of_the_by_product_eV": {"r²SCAN+rVV10": 0.49, "rev-vdW-DF2": 0.25, "optB88-vdW": 0.44, "HSE06-D3(BJ)": 0.27, "spread": "0.24 eV (49%)"}, "vibrations": "calculated and estimated", "log10_prefactor_per_second_at_250_C": 7.8, "notes_on_the_results": {"doubts": ["Its product is a neutral HfC₆H₁₉N₃O with no bond to the face or the layer, which could desorb. That wasn't calculated, so its rate isn't that of anything's staying, and leaves out any escape before that product falls back.", "The search drew one of the face's own O atoms 2.3 Å up in the products, and the energies include that. No barrier to that was calculated.", "Other bonds changed too, or an inhibitor was pushed up, and the energies include that."]}}, "other_reactions": [{"equation": "[C₆H₅N]H* + Hf(NMe₂)₄ → [C₆H₅N]Hf(NMe₂)₃* + HNMe₂, where the inhibitor's group is in square brackets", "r²SCAN+rVV10": {"reaction_energy_with_the_by_product_in_the_gas_eV": 1.32}}]}}, "precursor_on_a_layer_with_one_molecule_missing": {"oxidised Co": {"note": "These take the layer as given, though r²SCAN+rVV10 doesn't show it to stay at 350 °C.", "cell": "1.40 nm², with 164 atoms in the slab and its layer, 1×1 k-points and a cutoff of 540 eV", "doubts": ["Some of these results are doubtful; see the notes after them."], "whole_molecule": {"held_by": "no bond or hydrogen bond, going by distances", "shortest_distances_Å": {"its Hf to an inhibitor's H": 3.18}, "height_of_its_Hf_above_the_undisturbed_layer's_highest_heavy_atom_Å": 1.4, "bader_charge_of_the_bound_molecule_e": -0.01, "binding_energy_eV": {"r²SCAN+rVV10": -1.02, "rev-vdW-DF2": -0.88, "optB88-vdW": -1.24, "HSE06-D3(BJ)": -1.1, "spread": "0.36 eV (35%)"}, "vibrations": "estimated", "desorption": {"log10_prefactor_per_second_at_250_C": 19.1, "log10_rate_constant_per_second": {"r²SCAN+rVV10": [8.3, 10.4, 11.8], "rev-vdW-DF2": [9.9, 11.7, 12.9], "optB88-vdW": [5.7, 8.3], "HSE06-D3(BJ)": [7.3, 9.5, 11.1]}}}, "other_reactions": [{"equation": "O–H* + Hf(NMe₂)₄ → O–Hf(NMe₂)₃* + HNMe₂", "doubts": ["Some of these results are doubtful; see the notes after them."], "notes_on_the_results": {"doubts": ["The search met a form of the layer that lies 0.23 eV below the one that it was given, and its energies count from that.", "Other bonds changed too, or an inhibitor was pushed up, and the energies include that."]}}], "notes_on_the_results": {"doubts": ["Other bonds changed too, or an inhibitor was pushed up, and the energies include that."]}}}, "comparison": {"about": "These are calculated steps on ideal slabs, and no forecast of whether or where a film grows, even where the methods agree. A rule that we built on such steps called 22 of 50 published cases of selective deposition rightly (44%), where always saying “no selectivity” gets 25. What follows comes from the same states as the rates above. The precursor's uptake is how often an empty site gains it for at least a second. Where the bound molecule stays that long, every collision is assumed to count, less any that a calculated saddle before that state turns back. Otherwise it's the collisions times the chance of its likeliest reaction that leaves its central atom there. It has a range where a product can fall back or carry that atom off, or where the whole molecule, if it ignored its neighbours, would fill most sites but leaves within a second, as the further step that uses that state up takes a second or no time. Where r²SCAN+rVV10 has a by-product leave within that second, its calculated exit is the further step, and gives no range. By our own criterion the inhibitor stays where a lone molecule takes the layer's form within 100 s at 100 Pa, and then can't return to the gas within a second. A form that loses an H to a metal, or an acidic one to a bare metallic nitride's N or a metal's adsorbed O (whose hop to the metal is assumed), stays instead unless it's over 0.2 eV uphill in free energy, with that H adsorbed or gone as H₂ at 0.1 Pa, and always where we lack the H's energy. The layer is then taken to be complete, unless heat removes one of its molecules, or takes one over the top of a scission on a metal (other than a β hydrogen's), within a second, which may only thin it, and the precursor then has no rate. Nor has it where a form that wouldn't last crosses such a top, or loses one of two fragments other than H, sooner than it returns to the gas. Otherwise, where no form stays the surface is taken to be clean, though a few molecules may still break there, and where only another form does, whose layer wasn't calculated, the precursor has no rate. A layer is full by our own cut-off on what a further molecule gains, and a missing molecule's site is as it was before the inhibitor came. Further bonds, cross-links and reactions of a molecule's leftover ligands are left out, and only a few sorts of loss were searched. A form that has given off a by-product is assumed not to return, though on a hydroxylated oxide it might, by taking a neighbouring OH's proton.", "the_inhibitor's_fate": {"oxidised Co": {"r²SCAN+rVV10": ["stays", "stays", "thins or decomposes"], "rev-vdW-DF2": ["thins or decomposes", "thins or decomposes", "thins or decomposes"], "optB88-vdW": ["stays", "thins or decomposes", "thins or decomposes"], "HSE06-D3(BJ)": ["stays", "stays", "stays"]}, "HfO₂": {"r²SCAN+rVV10": ["thins or decomposes", "thins or decomposes", "thins or decomposes"], "rev-vdW-DF2": ["thins or decomposes", "thins or decomposes", "thins or decomposes"], "optB88-vdW": ["thins or decomposes", "thins or decomposes", "thins or decomposes"], "HSE06-D3(BJ)": ["thins or decomposes", "thins or decomposes", "thins or decomposes"], "ωB97M-V": ["reacts too slowly to stay", "thins or decomposes", "thins or decomposes"]}}, "at_250_C": {}}, "run_times": {"about": "Measured hours of all the calculations that this pair draws on, most of which other records share. A card is a GPU.", "programs": ["dft", "dft", "PET-MAD-S 1.6.0", "PET-OMat-S 1.0.0", "simple-dftd3 1.7"], "r²SCAN+rVV10": {"core_hours": 1577.41, "card_hours": 0.97}, "rev-vdW-DF2": {"core_hours": 92.56}, "optB88-vdW": {"core_hours": 91.0}, "HSE06-D3(BJ)": {"core_hours": 634.52, "card_hours": 0.63}, "ωB97M-V": {"core_hours": 98.83, "card_hours": 0.68}, "searches, and other runs": {"core_hours": 797.65, "card_hours": 0.44}}}